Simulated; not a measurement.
{"film": "amorphous In–Ga–Zn oxide (In:Ga:Zn = 2:1:2)", "defect": "an oxygen vacancy", "method": "Plane-wave PAW DFT in VASP 6.6.1, with the potentials In_d, Ga_d_GW, Zn, O and H, at 450 eV, in a periodic amorphous cell of about 72 metal atoms, made self-consistent at the one k-point (¼, ¼, ¼). Each run begins with a rough one in PBEsol, which in a charged cell gives a BRMIX warning, as it starts from neutral atoms. Every run is a single point at a structure that r²SCAN relaxed in our DFT code, in a cell that a learned potential had quenched. A defect's structure is a minimum from a search about one site. It needn't be the lowest there, nor its charge the stable one. The cell has one defect for about 100 O, and a uniform background cancels any charge. Its O are matched to the perfect film's by the least movement, which also names any vacant site, and a distance from the defect is from the nearest of that site and its H. r²SCAN and LAK are meta-GGAs, and HSE06 is a screened hybrid. A shift is a core electron's binding energy, as XPS sees it, less its element's mean in the perfect cell. An initial-state shift has no hole, and is that of the depth of r²SCAN's 1s level, for the metals too. A shift with the hole comes from the cost in total energy of taking an electron from one atom's O 1s, In 3d, Ga 2p or Zn 2p shell and out of the cell, while the valence electrons relax, without spin, and the atoms and the other core electrons are held. That cost less the 1s level's depth is set against its mean over eight O, or two atoms of that metal, drawn at random from the perfect cell, and the difference is added to the initial-state shift. A defect's cell is aligned with the perfect one on the levels of the half of the atoms that lie furthest from the defect. The atoms described are any hydroxyl's O, the nearest metal to any H on metal and, where electrons are trapped, the nearby metal or pair of metals whose spheres gain most s electrons in r²SCAN. Beside an H, those must also match the metals that hold the electrons in our DFT code. If that leaves no O or no metal, the most changed one is added, which is that within 4 Å whose 1s level the defect moves most, up or down. In, Ga and Zn count as bonded to O within 2.65, 2.35 and 2.5 Å, and to H within 2.45, 2.2 and 2.25, and H to O within 1.3.", "film's_making": "The film is modelled by 7 cubic, periodic and stoichiometric cells of 161 atoms, with no surface and no hydrogen of their own. A learned potential cooled each from a melt, at 10 K/ps from 1,900 to 700 K, at no pressure. 1 more of this film's cells was dropped for beginning to crystallise. r²SCAN relaxed the cells to zero pressure, though a cube keeps a shear stress of about 1 GPa, and aged them: it put a vacancy (neutral, and +2) or a proton at each O, or a hydride beside each metal atom, relaxed, undid that and relaxed again, and kept any form that was over 0.04 eV lower with no O–O or metal–metal bond. A wider search can still find lower ones. A sputtered or ALD film isn't made so, and its structure may differ.", "known_errors": "An initial-state shift can have the wrong sign beside a defect: in our first 450 or so defects, r²SCAN's hole added 0.4 to 1.0 eV at a hydroxyl, and took 0.3 to 1.0 eV from a metal with trapped electrons, 0.2 ± 0.1 from a hydride's metal and 0.1 ± 0.2 from an O beside a vacancy. Beside a charged defect that was alone, with no free carriers, the shifts would be roughly 0.2 eV higher for each positive charge and lower for each negative one, which can be 100% of them, and that isn't added. The few drawn atoms leave the zero of the shifts with a hole unsure by about 0.04 eV, or 8% of a shift of 0.5 eV. In five defects' cells, a cutoff of 600 eV or four k-points moved r²SCAN's shifts by at most 0.01 eV, or 2% of their mean size. Between gases, such shifts were within about 5% of those of PySCF with all electrons, though each metal had only two or three gases. No larger cell was tried, and no second code has repeated a film.", "lab_check": "Against hydroxyls' measured O 1s shifts in eight crystalline hydroxides and oxyhydroxides, r²SCAN's were 14% (0.16 eV) off on average, mostly too small, which passes our bar of 25%. LAK's and HSE06's were 12% off. In amorphous InGaZnO₄, ZnGa₂O₄ and ZnAl₂O₄, seven separations of O 1s from a metal's line, less the same in that metal's own oxide, were 92% (0.23 eV) off in r²SCAN, which misses that bar, though the sources themselves scatter by 0.1 to 0.3 eV. The shifts of metal–metal bonds in GaSe and InSe had the right sign and were 33% too small, but are too few for a test. No shift at a vacancy or a hydride was checked.", "series": "XPS shifts: oxygen vacancies in amorphous In–Ga–Zn oxide (In:Ga:Zn = 2:1:2)", "cell": {"name": "cell 2, site 93", "atoms_with_no_defect": "In28 Ga14 Zn28 O91", "side_Å": 12.71, "film's_density_g/cm³": 6.03}, "charge": "+2", "metals_about_the_vacant_site_in_the_perfect_film": "In2GaZn", "atoms_within_4_Å_of_the_defect_or_described_below,_by_their_numbers_in_this_cell,_xyz_in_Å": "the vacant site: 0.00 0.00 0.00; O 128: -1.38 -0.76 -0.29; O 93: 0.80 1.41 -1.16; Zn 44: 2.03 0.15 -0.20; Ga 28: -0.44 -1.96 -1.24; In 24: -1.37 -0.64 1.82; In 6: -1.17 2.04 -0.34; O 113: 0.91 -1.35 -2.29; O 109: -2.62 1.00 1.07; O 149: -0.27 0.78 2.89; O 118: 2.61 -0.14 1.60; O 122: 0.05 -3.15 0.06; Zn 59: 0.95 0.47 -2.99; O 132: -2.50 1.41 -1.82; O 83: -0.35 3.23 1.20; In 13: -3.40 -0.08 -0.70; O 98: -0.04 -1.98 3.02; O 102: 3.27 -0.11 -1.68; Ga 36: 2.17 2.71 -1.25; O 139: 3.39 1.92 -0.12", "about_this_form": ["The film doesn't go back once this defect is undone, so its changes include a lasting rearrangement."], "atoms": [{"line": "O 1s of atom 128", "is": "the most changed O within 4 Å", "neighbours_(and_how_many_O_each_metal_has)": "Ga at 1.80 Å (4 O), In at 2.11 Å (5 O), In at 2.17 Å (5 O)", "from_the_defect_Å": 1.6, "in_the_perfect_film": "Ga at 1.85 Å (5 O), In at 2.08 Å (5 O), In at 2.24 Å (6 O), Zn at 2.31 Å (5 O)", "moved_from_there_Å": 1.13, "initial-state_shift_in_r²SCAN_eV": 0.67, "of_which_the_change_from_the_perfect_film_eV": 0.98, "shift_with_the_hole_eV": {"r²SCAN": 0.78, "LAK": 0.82, "HSE06": 0.86}}, {"line": "In 3d of atom 24", "is": "the most changed metal within 4 Å", "neighbours": "O at 2.09, 2.11, 2.12, 2.19 and 2.24 Å; nearest metal Ga at 3.25 Å", "from_the_defect_Å": 2.36, "in_the_perfect_film": "O at 2.16, 2.17, 2.17, 2.19, 2.24 and 2.28 Å; nearest metal Ga at 3.03 Å", "moved_from_there_Å": 0.23, "initial-state_shift_in_r²SCAN_eV": 0.69, "of_which_the_change_from_the_perfect_film_eV": 0.51, "shift_with_the_hole_eV": {"r²SCAN": 0.67, "LAK": 0.68, "HSE06": 0.71}}], "other_atoms_within_4_Å": {"columns": "the atom (and its neighbours), its distance from the defect in Å, its initial-state shift in r²SCAN, and the change in that from the perfect film, in eV", "rows": ["O 93 (InGaZn2) 1.99 0.85 0.60", "Zn 44 (4 O) 2.05 0.81 0.40", "Ga 28 (4 O, was 5 O) 2.36 0.14 0.29", "In 6 (5 O, was 6 O) 2.37 0.21 0.49", "O 113 (InGaZn) 2.81 0.09 0.43", "O 109 (In3Ga) 3.00 0.35 0.22", "O 149 (In3Zn) 3.00 0.34 0.19", "O 118 (InGaZn, was In2GaZn) 3.06 0.51 0.02", "O 122 (In2Ga) 3.15 -0.16 0.30", "Zn 59 (4 O) 3.17 0.23 0.33", "O 132 (In3) 3.40 -0.16 0.22", "O 83 (InGaZn) 3.47 -0.21 0.13", "In 13 (5 O) 3.47 0.30 0.32", "O 98 (In4) 3.62 0.81 0.15", "O 102 (InGaZn) 3.68 -0.12 -0.14", "Ga 36 (4 O) 3.69 0.12 0.14", "O 139 (InGa2Zn) 3.90 -0.22 -0.41"]}, "initial-state_shifts_in_r²SCAN_of_the_cell's_90_O": {"mean_change_from_the_perfect_film_of_the_12_within_4_Å_eV": 0.22, "greatest_eV": {"here": 0.85, "at_the_same_sites_in_the_perfect_film": 0.9}, "number_over_+0.8_eV": {"here": 3, "at_the_same_sites_in_the_perfect_film": 1}}, "rough_addition_to_the_shifts_beside_the_defect_if_it_were_alone,_with_no_background_or_free_carriers,_as_a_point_charge_in_the_film's_calculated_static_permittivity_eV": 0.4, "mean_seconds_for_one_hole_on_16_vCPUs,_with_the_last_two_starting_from_r²SCAN's_orbitals": {"the start in PBEsol": 241, "r²SCAN": 356, "LAK": 419, "HSE06": 2428}, "run_times": ["r²SCAN ground state, with core levels and field gradients, in VASP, 2 runs (160 to 161 atoms): 562 to 639 s each on 16 vCPUs (AMD EPYC, Intel Xeon).", "single points with a core hole in r²SCAN, then LAK, then HSE06, in VASP, 2 runs (160 atoms): 3,399 to 3,493 s each on 16 vCPUs (AMD EPYC, Intel Xeon).", "LAK ground state, with core levels and field gradients, in VASP (160 atoms): 802 s on 16 vCPUs (AMD EPYC).", "HSE06 ground state, with core levels and field gradients, in VASP (160 atoms): 3,288 s on 16 vCPUs (Intel Xeon)."]}